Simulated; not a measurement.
{"material": "amorphous Ge₂₀Se₅₉Te₂₁", "nominal_atomic_percent": {"Ge": 20.0, "Se": 59.0, "Te": 21.0}, "how_its_cells_were_made": "A learned potential (a NEP) cooled 6 melts of about 100 atoms (starting temperature 1200 K) at 0.7 K/ps, under 0.3 GPa, and another, PET-MAD, annealed them. VASP, in r²SCAN+rVV10 without spin, then relaxed each glass's atoms and volume at 0 K. The melts were cooled under a load, which was chosen to bring six trial glasses near their measured densities. So fast a quench leaves more disorder than a real glass has, and the composition may really crystallise or unmix.", "cell": "Number 6 of 6. One cell's values scatter about the glass's.", "atoms_in_the_cell": {"Ge": 20, "Se": 59, "Te": 21}, "structure": {"method": "A learned potential's quench, last relaxed in r²SCAN+rVV10 by our DFT code.", "cubic_cell_side_angstrom": 14.699, "positions_angstrom": {"Ge": [[5.37, 13.35, 9.37], [13.89, 1.68, 8.77], [1.78, 8.49, 11.98], [7.4, 3.76, 4.44], [4.17, 0.19, 12.2], [10.61, 10.17, 12.22], [12.25, 14.35, 1.07], [0.41, 5.75, 13.43], [8.71, 13.73, 8.49], [3.29, 11.45, 12.84], [11.51, 12.22, 10.24], [2.48, 10.27, 4.81], [14.05, 3.31, 11.39], [12.06, 13.85, 7.12], [9.32, 1.31, 14.25], [14.54, 2.11, 2.1], [14.55, 1.05, 5.48], [7.95, 3.91, 13.46], [5.86, 4.1, 1.87], [3.73, 12.65, 6.39]], "Se": [[13.3, 12.62, 8.75], [7.29, 5.66, 2.98], [6.03, 13.5, 11.61], [12.23, 1.62, 2.44], [1.53, 12.33, 5.52], [5.7, 4.15, 14.22], [9.61, 3.59, 5.26], [14.51, 13.76, 0.6], [8.28, 5.77, 12.0], [2.04, 6.69, 0.15], [4.75, 10.66, 5.5], [1.36, 10.25, 13.52], [4.88, 11.69, 14.61], [6.13, 3.97, 6.47], [12.16, 4.43, 12.35], [9.55, 9.37, 5.27], [8.43, 4.68, 9.9], [1.39, 3.83, 12.43], [8.87, 14.06, 2.64], [9.95, 13.99, 10.49], [2.27, 13.46, 12.08], [12.41, 7.75, 6.93], [9.48, 3.47, 0.54], [7.77, 14.51, 0.57], [12.49, 11.66, 12.31], [13.93, 0.96, 11.02], [3.77, 6.39, 3.77], [0.98, 0.7, 7.55], [0.45, 1.29, 14.67], [4.11, 1.97, 10.69], [11.08, 7.95, 12.91], [8.81, 11.16, 13.44], [2.34, 9.87, 2.46], [3.22, 12.66, 8.72], [4.38, 10.22, 11.06], [7.9, 1.26, 8.14], [0.07, 4.49, 2.33], [2.42, 9.53, 9.94], [13.41, 3.17, 5.65], [11.34, 0.27, 13.66], [9.95, 12.93, 6.63], [1.76, 8.36, 6.12], [3.56, 4.48, 2.37], [6.52, 2.1, 3.0], [11.73, 1.39, 7.79], [4.8, 14.62, 5.76], [7.7, 7.55, 14.7], [8.04, 9.26, 7.04], [2.91, 3.95, 8.13], [8.21, 1.89, 12.23], [14.49, 7.26, 11.67], [14.11, 4.02, 9.09], [13.36, 7.54, 3.44], [13.1, 13.91, 5.02], [1.33, 1.04, 3.64], [7.01, 12.08, 8.29], [10.25, 10.23, 9.84], [4.52, 0.85, 14.47], [13.16, 4.97, 14.52]], "Te": [[7.14, 12.38, 3.67], [0.6, 4.65, 4.88], [7.14, 9.37, 12.91], [10.94, 4.37, 9.42], [4.44, 8.45, 2.38], [13.8, 11.07, 2.17], [11.2, 12.26, 2.23], [6.8, 6.91, 6.68], [14.5, 9.23, 7.49], [5.33, 1.08, 8.26], [11.39, 7.15, 9.19], [3.57, 3.77, 5.69], [11.73, 5.63, 3.39], [8.11, 9.89, 3.17], [3.69, 7.02, 12.94], [5.72, 6.75, 9.25], [10.17, 8.22, 0.57], [3.55, 13.55, 1.02], [9.76, 6.19, 5.33], [3.05, 6.44, 8.8], [13.28, 8.63, 1.08]]}}, "density": {"method": "The volume that VASP's r²SCAN+rVV10 gave after the learned potential's quench.", "known_error": "It was about 4% under the measured density in 32 chalcogenide glasses and films.", "g_per_cm3": 4.6}, "thermal_conductivity": {"method": "Calculated by the harmonic theory of Allen and Feldman, in r²SCAN+rVV10 without spin, by our plane-wave PAW DFT code. That relaxed the cell's atoms again at its volume, to 0.003 eV/Å, and found its force constants by perturbation theory, at 300 eV and Γ. They were interpolated to 4×4×4 wavevectors, with the long-ranged forces of the Born charges. A mode's diffusivity sums its couplings to the others by the heat flux, and we gave that sum's delta function a Gaussian's standard deviation of 0.36 meV, which is four spacings of the lower half of the modes. The modes have Bose–Einstein statistics, and the structure is frozen at every temperature. Anharmonicity, the long free paths of sound waves, any electrons' heat and a film's interfaces are left out.", "known_error": "It usually reads low, and it failed its check on changes. For about 35 chalcogenide glasses and films at room temperature, it gave a median of about 0.75 of the measured value, and 0.6 to 1.15 for eight in ten. Most bulk selenides read about 0.7, as did Ge₂Sb₂Te₅, the best-measured film, while one laboratory's films and two Te-rich glasses mostly read high. It followed the changes among bulk Ge–Ga–Se glasses, but among like tellurides it did worse than assuming none. Other temperatures are unchecked, and many such glasses soften or crystallise below 600 K.", "at_300_k_w_per_m_k": 0.121, "along_x_y_and_z_at_300_k_w_per_m_k": [0.115, 0.125, 0.123], "by_temperature_w_per_m_k": {"100 K": 0.111, "150 K": 0.117, "200 K": 0.119, "250 K": 0.12, "300 K": 0.121, "400 K": 0.122, "500 K": 0.122, "600 K": 0.123}}, "dielectric_response": {"method": "Perturbation theory in r²SCAN+rVV10 by our DFT code, on one shifted k-point, with the ions' part from the harmonic modes at Γ. One soft mode can dominate that part in a cell.", "known_error": "These weren't checked against measurements, and defect levels in a quenched cell's gap can inflate them. In 99 chalcogenide cells the electronic constant was a median 6% above that of a method in VASP, and the static one 9%. In this cell, the program warned that the k-points may be too few for this response.", "electronic_dielectric_constant": 8.1, "static_dielectric_constant": 11.2, "mean_born_charges_e": {"Ge": 2.36, "Se": -0.99, "Te": 0.52}}, "run_times": ["r²SCAN+rVV10 relaxation, perturbation theory with a field and Allen–Feldman sums in our DFT code (100 atoms): 1,293 s on 16 vCPUs (AMD EPYC)."]}